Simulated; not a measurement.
{"formula": "Y2MnFe", "space_group": "R3m", "property": "orbital make-up of the electronic states", "method": {"name": "r²SCAN+rVV10, with Löwdin's projections of the states", "program": "our DFT code", "known_error": "In our tests on 61 crystals, our DFT code and VASP agreed within 0.05 eV on a centre and 1 point on a share nine times in ten, but another choice of orbitals often changes a share by 10 to 60% of itself, and typically moves a centre by 0.1 eV, or by 0.3 for an early metal's d and 0.7 for a metal's p."}, "notes": ["Our DFT code projects the states on free atoms' orbitals, made orthogonal by Löwdin's method, and our own script averages over energy, so counts and shares are approximate.", "A shell's centre is the mean energy of the middle 80% of its filled states, over all its element's atoms, and its marks are the means around their 10% and 90% points. Its count includes its share of the bonds, so a formally empty shell has one too.", "Energies are from the Fermi level, and states are counted down to −12 eV, or −17 for Y 4d. A shell may have gaps between its marks, so its centre is a mean and needn't be a level. Weight in a distant band can pull a mark far out, and the centre too.", "Densities of states are of both spins, and are converged to about 5%, except beside narrow peaks and in dips. Those at the Fermi level are averaged over about 0.1 eV, so beside a steep edge they take in its tail.", "The rest of the states lies in shells that aren't named, such as most elements' outer s, or in no orbital, as between the atoms. Most metals' empty p shells aren't projected on, so their neighbours' counts and shares take in part of that weight.", "The d shell of Y is wide enough to take in part of the neighbours' states, so its weight in the filled states and at the Fermi level can be too high.", "The remaining notes are on the crystal's structure and ground state.", "r²SCAN puts the magnetic metals Cr, Fe and Co too low in energy beside many of their compounds, so one that has been made can seem unstable, most of all where that element is among its competing phases.", "r²SCAN+rVV10 can give a metal moments that are too large, or that the real one lacks, and can choose the wrong order."], "caution": "The crystal's structure or ground state is in some doubt; see the notes after the results.", "structure": {"cell": {"a": 3.887, "c": 21.746}, "sites": [["Y", "3a", 0, 0, 0], ["Y", "3a", 0, 0, 0.1892], ["Mn", "3a", 0, 0, 0.4258], ["Fe", "3a", 0, 0, 0.7654]], "relaxed_in": "r²SCAN+rVV10", "starting_structure": "a calculated one from the Alexandria database"}, "values": {"filled_shells": {"Y 4d": {"electrons_per_atom": 2.0, "centre_eV": -1.49, "lower_mark_eV": -3.6, "upper_mark_eV": -0.3}, "Mn 3d": {"electrons_per_atom": 5.8, "centre_eV": -2.82, "lower_mark_eV": -3.7, "upper_mark_eV": -0.7}, "Fe 3d": {"electrons_per_atom": 6.8, "centre_eV": -2.74, "lower_mark_eV": -3.7, "upper_mark_eV": -0.8}}, "states_at_the_fermi_level_per_eV_per_atom": 0.76, "mean_states_per_eV_per_atom_in_ranges_from_the_fermi_level": {"−1.5 to 0 eV": 1.08, "−0.3 to 0 eV": 0.75, "0 to 0.3 eV": 0.94, "0 to 1.5 eV": 1.29}, "shares_at_the_fermi_level_percent": {"Y 4d": 49, "Mn 3d": 21, "Fe 3d": 14, "the rest": 16}, "states_at_the_fermi_level_per_eV_per_atom_of_its_element": {"Y 4d": 0.76, "Mn 3d": 0.64, "Fe 3d": 0.43}}, "ground_state": {"method": "r²SCAN+rVV10", "program": "our DFT code", "energy_above_hull_meV_per_atom": 219, "magnetic_order": "ferrimagnetic", "kind_of_order_is_decided_in_this_method": false}, "notes_on_the_results": {"notes": ["Within 1.5 eV of the Fermi level the density of states, per eV and atom and averaged over about 0.1 eV, is highest (1.57) at the upper end of that range. Within 1.5 eV of the Fermi level it is lowest (0.65) at −0.95 eV.", "The remaining notes are on the crystal's structure and ground state.", "The magnetic order is undecided, since the lowest states are too close to rank with confidence."]}, "run_times": {"this_property": ["Our DFT code, r²SCAN+rVV10 single point with density of states (4 atoms, 11×11×11 k-mesh, 20×20×20 k-mesh for the density of states, spin-polarised): 70 s on 16 vCPUs (AMD EPYC)."]}}